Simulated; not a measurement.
{"formula": "La6N4Te", "space_group": "Cmcm", "property": "magnetic ground state among collinear orders", "method": {"name": "r²SCAN", "program": "dft", "known_error": "On metals with no moment on V to Ni or in an f shell in our tests, it told rightly whether a magnet has a net moment or is an antiferromagnet in 4 of 7, gave moments to 7 of 18 that have no magnetic order, and made weak magnets' moments several times too large. Its competing phases and elements may have used any of our builds. Put on one zero, their energies agreed within 0.13 meV per atom in nine of ten, but about one magnetic run in fifty ended in another state."}, "notes": ["The moments are spins alone, and a site's is that within a sphere whose radius is about 0.4 of its atom's shortest bond.", "A label such as La2 counts that element's sites, in the structure's order.", "The values leave out spin–orbit coupling."], "caution": "Some of these results are doubtful; see the notes after them.", "structure": {"cell": {"a": 3.902, "b": 12.637, "c": 19.936}, "sites": [["La", "4a", 0, 0, 0], ["La", "4c", 0, 0.1315, 0.25], ["La", "8f", 0, 0.2783, 0.5759], ["La", "8f", 0, 0.4593, 0.1426], ["N", "8f", 0, 0.0801, 0.1228], ["N", "8f", 0, 0.3566, 0.0368], ["Te", "4c", 0, 0.8335, 0.25]], "relaxed_in": "r²SCAN", "starting_structure": "a calculated one from the Alexandria database"}, "values": {"magnetic_order": "antiferromagnetic", "kind_of_order_is_decided_in_this_method": true, "net_moment_μB_per_formula_unit": 0.0, "site_moments_μB": {"La2": [0.09, -0.09], "La4": [0.04, -0.04], "N2": [0.01, -0.01], "Te": [0.01, -0.01]}, "list_of_orders": [{"order": "an opposed order", "energy_meV_per_magnetic_atom": -12.4}, {"order": "the ground state's order (spins opposed in all of the La2–La2 pairs at 6.61 Å)", "energy_meV_per_magnetic_atom": -9.8}, {"order": "parallel spins", "energy_meV_per_magnetic_atom": 0}]}, "ground_state": {"method": "r²SCAN", "program": "dft", "energy_above_hull_meV_per_atom": 42}, "notes_on_the_results": {"notes": ["By their coarse meshes of k-points, the list's energies can be several meV off.", "Spins are parallel out to 3.90 Å, and opposed in all of the La2–La2 pairs at 6.61 Å and in none at 7.80 Å. The pairs that Te bridges at over 140° are La–Te–La at 6.61 Å (143°), all opposed. Each spin is spread over several atoms or lies between them. The spin density's absolute value adds up to 0.83 μB per formula unit, and the moments within atomic spheres, without their signs, to 0.21. The state that counts as parallel spins has a net moment of 0.74 μB per formula unit. DFT often gives a metal weak moments that the real one lacks, so this one's may not be real.", "This is the lowest state found from 15 collinear starts. The list's distances and energies, per magnetic atom, are from rougher runs with fewer k-points, on the structure relaxed from parallel spins. With the full k-points, and relaxed only where that promised a gain, this state lies 17.3 meV per magnetic atom below parallel spins. Relaxing this order promised next to no gain, so its structure is the one to which the parallel start relaxed. Most of the moment lies outside the spheres of the atoms that count as magnetic, so these energies aren't couplings between those atoms' spins. The list leaves out the starts that lost their opposed spins, or that were compared only on other k-points, and some higher states. With the full k-points, the start that is lowest in the list ends 0.2 meV per magnetic atom above this order, before either is relaxed. On the structure relaxed from parallel spins, this order lies 17.3 meV per magnetic atom below them with the full k-points, and 18.0 below them with a finer mesh. The atoms that count as magnetic here are 1/6 of the La."]}}